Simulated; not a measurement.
{"formula": "Sc6RhGa5", "space_group": "Cmmm", "property": "electric field gradients and quadrupole couplings", "method": {"name": "r²SCAN", "program": "dft", "known_error": "In our tests on 74 crystals, 83 quadrupole couplings of various elements lay typically 10% from the measured ones, and within 25% four times in five, though small ones can be far off."}, "notes": ["The gradients are for atoms at rest. Vzz is the tensor's principal value of largest size. A coupling is the size of eQVzz/h, for the isotope's tabulated quadrupole moment Q (Stone, IAEA, INDC(NDS)-0833, 2021). A site's number counts its element's sites in the structure's order."], "caution": "Some of these results are doubtful; see the notes after them.", "structure": {"cell": {"a": 4.709, "b": 14.117, "c": 6.609}, "sites": [["Sc", "4k", 0, 0, 0.2492], ["Sc", "8n", 0, 0.3358, 0.2452], ["Rh", "2b", 0.5, 0, 0], ["Ga", "2c", 0.5, 0, 0.5], ["Ga", "4i", 0, 0.1636, 0], ["Ga", "4j", 0, 0.17, 0.5]], "relaxed_in": "r²SCAN", "starting_structure": "a calculated one from the Alexandria database"}, "values": {"sites": {"Sc1": {"Vzz_1e21_V_per_m2": -1.79, "asymmetry": 0.25, "isotope": "45Sc", "quadrupole_coupling_size_MHz": 9.54, "highest_NQR_line_MHz": 2.03}, "Sc2": {"Vzz_1e21_V_per_m2": -1.48, "asymmetry": 0.12, "isotope": "45Sc", "quadrupole_coupling_size_MHz": 7.87, "highest_NQR_line_MHz": 1.68}, "Rh": {"Vzz_1e21_V_per_m2": -2.76, "asymmetry": 0.45}, "Ga1": {"Vzz_1e21_V_per_m2": -0.37, "asymmetry": 0.14, "Vzz_axis": "along a", "isotope": "69Ga", "quadrupole_coupling_size_MHz": 1.53, "highest_NQR_line_MHz": 0.767}, "Ga2": {"Vzz_1e21_V_per_m2": 1.18, "asymmetry": 0.53, "Vzz_axis": "along c", "isotope": "69Ga", "quadrupole_coupling_size_MHz": 4.89, "highest_NQR_line_MHz": 2.56}, "Ga3": {"Vzz_1e21_V_per_m2": -0.44, "asymmetry": 0.36, "Vzz_axis": "along c", "isotope": "69Ga", "quadrupole_coupling_size_MHz": 1.82, "highest_NQR_line_MHz": 0.931}}}, "ground_state": {"method": "r²SCAN", "program": "dft", "energy_above_hull_meV_per_atom": 41, "magnetic_order": "none"}, "notes_on_the_results": {"notes": ["At Ga1, a coarser mesh of k-points changes the gradient by 13%.", "By Löwdin's projections, Ga1's p orbital along the axis of Vzz holds 0.85 electrons, and the two across it 0.89 each on average; Ga2's p orbital along the axis of Vzz holds 0.82 electrons, and the two across it 0.90 each on average; Ga3's p orbital along the axis of Vzz holds 0.84 electrons, and the two across it 0.84 each on average. These counts move charge from anions to cations, so they compare only between sites with like neighbours, and to about 0.03 electron. In our tests an imbalance of under 0.2 electron followed the gradient poorly.", "At Sc1, Sc2 and Rh, a coarser mesh of k-points may change the gradient by up to a quarter, or by 0.04 × 10²¹ V/m² where it is small."]}, "run_times": {"this_property": ["r²SCAN single point with electric field gradients, 2 runs (12 atoms): 12 s (432 k-points) and 30 s (900 k-points) on 16 vCPUs.", "r²SCAN single point (12 atoms, 432 k-points): 14 s on 16 vCPUs (AMD EPYC).", "Together these used 15 vCPU-minutes."]}}